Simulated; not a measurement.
{"formula": "Nb3Be3Ga2", "space_group": "Cmcm", "property": "relaxed structure and formation energy", "method": {"name": "r²SCAN", "program": "dft", "known_error": "On alloys and other crystals with few anions or none in our tests, it missed measured formation enthalpies by 0.05 eV per atom and volumes by 1.5% on average. Its competing phases and elements may have used any of our builds. Put on one zero, their energies agreed within 0.13 meV per atom in nine of ten, but about one magnetic run in fifty ended in another state."}, "notes": ["A learned potential took the relaxation's first steps, and DFT finished it. No distortion of lower symmetry was looked for, except any that an order of spins or orbitals brings, so the crystal may be unstable against one.", "The hull is built from a list of measured and predicted phases of these elements, in the same method. Most of those were relaxed by a learned potential and then loosely by DFT, which in a few left the potential's cell as it was.", "In our tests the cohesive energies of 22 transition metals missed by 0.4 eV per atom on average, and a compound carries its elements' errors in proportion.", "The states at the Fermi level are averaged over about 0.1 eV.", "A label such as Nb1 counts that element's sites, in the structure's order.", "The formation energy is relative to bcc Nb, hcp Be and α-Ga.", "Our list of phases has no other structure of this formula, so none was compared."], "structure": {"cell": {"a": 3.565, "b": 9.616, "c": 12.512}, "sites": [["Nb", "4c", 0, 0.1257, 0.25], ["Nb", "8f", 0, 0.4369, 0.1175], ["Be", "4c", 0, 0.8517, 0.25], ["Be", "8f", 0, 0.0964, 0.0371], ["Ga", "8f", 0, 0.2804, 0.597]], "relaxed_in": "r²SCAN", "before_relaxation": {"source": "a calculated one from the Alexandria database", "space_group": "Cmcm", "cell": {"a": 3.57, "b": 9.696, "c": 12.567}, "sites": [["Nb", "4c", 0, 0.1255, 0.25], ["Nb", "8f", 0, 0.4383, 0.1179], ["Be", "4c", 0, 0.8529, 0.25], ["Be", "8f", 0, 0.0952, 0.037], ["Ga", "8f", 0, 0.2795, 0.5965]]}}, "values": {"formation_energy_eV_per_atom": -0.364, "energy_above_hull_meV_per_atom": 18, "cohesive_energy_eV_per_atom": 4.91, "band_gap_eV": 0.0, "states_at_fermi_level_per_eV_per_atom": 0.28, "unenhanced_sommerfeld_coefficient_mJ_per_K2_per_mol_of_atoms": 0.66, "density_g_per_cm3": 6.89, "volume_Å3_per_atom": 13.4, "magnetic_order": "none", "dimensions_of_bonding": 3, "is_polar": false, "nearest_neighbours_Å": {"Be–Be": 2.07, "Be–Ga": 2.27, "Nb–Be": 2.56}, "neighbours": {"Nb1": "5 Be (1 at 2.63, 2 at 2.68 and 2 at 2.81 Å), 4 Ga at 2.77 Å and 8 Nb (4 at 3.04, 2 at 3.42 and 2 at 3.56 Å)", "Nb2": "6 Be (2 at 2.56, 2 at 2.57 and 2 at 2.65 Å), 4 Ga (1 at 2.73, 2 at 2.76 and 1 at 3.08 Å) and 5 Nb at 3.04 to 3.42 Å", "Be1": "2 Ga at 2.30 Å (113° apart) and 7 Nb (4 at 2.57, 1 at 2.63 and 2 at 2.81 Å)", "Be2": "1 Be at 2.07 Å, 3 Ga (2 at 2.27 and 1 at 2.44 Å) and 5 Nb (2 at 2.56, 2 at 2.65 and 1 at 2.68 Å)", "Ga": "4 Be (2 at 2.27, 1 at 2.30 and 1 at 2.44 Å), 6 Nb at 2.73 to 3.08 Å and 2 Ga at 3.07 Å"}, "lowest_mixture_of_other_formulas": [{"formula": "Nb2Be3Ga", "space_group": "P6_3/mmc", "share_of_atoms": 0.562, "formation_energy_eV_per_atom": -0.353, "structure_is_by_analogy": true}, {"formula": "NbBeGa", "space_group": "Imma", "share_of_atoms": 0.281, "formation_energy_eV_per_atom": -0.405, "structure_is_from": "our own calculations"}, {"formula": "Nb3Ga2", "space_group": "P4/mbm", "share_of_atoms": 0.156, "formation_energy_eV_per_atom": -0.449, "structure_is_from": "the Materials Project"}], "energy_above_that_mixture_meV_per_atom": 18}, "notes_on_the_results": {"notes": ["The relaxed crystal is itself among the listed phases, one from Alexandria.", "No lower state came from starting with parallel spins.", "Its electrons could fill whole bands, but these overlap the next by at least 1.26 eV."]}, "run_times": {"relaxation_and_ground_state": ["The learned potential PET-MAD, first guess at the structure, which DFT may not use (16 atoms): 11 s on 4 vCPUs (Intel Xeon).", "r²SCAN single point, 5 runs (16 atoms): from 10 s (48 k-points, spin-polarised) to 57 s (450 k-points) on 4 vCPUs, summing to 2.4 min.", "r²SCAN relaxation (16 atoms, 160 k-points, 6 steps): 33 s on 4 vCPUs (Intel Xeon 6975P-C).", "r²SCAN single point with band energies (16 atoms, 192 k-points, bands at 208 k-points): 38 s on 4 vCPUs (Intel Xeon 6975P-C).", "Together these used 15 vCPU-minutes."]}}